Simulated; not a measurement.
{"formula": "LiSeF5", "space_group": "Cc", "property": "spin–orbit splittings at the band edges", "method": {"name": "r²SCAN with spin–orbit coupling", "program": "dft", "known_error": "In our tests on 11 semiconductors with no atom heavier than tellurium, r²SCAN's split-off energies were typically 5% under the measured ones (in Carrier and Wei, arXiv:cond-mat/0403409), while its gaps are usually too narrow, and its spin splittings have had only one test against measurement (Sakano et al., arXiv:1205.3005)."}, "notes": ["The bands, and so the gap, were made self-consistent with spin–orbit coupling, with no atom moved.", "Coordinates of k are in the reciprocal axes of the conventional cell.", "The remaining notes are on the crystal's structure and ground state.", "The gap of a halide in r²SCAN is typically 25 to 35% too narrow, by our tests."], "caution": "The crystal's structure or ground state is in some doubt; see the notes after the results.", "structure": {"cell": {"a": 8.837, "b": 6.774, "c": 7.077, "beta": 112.14}, "sites": [["Li", "4a", 0, 0.156, 0], ["Se", "4a", 0.224, 0.2759, 0.724], ["F", "4a", 0.0928, 0.3332, 0.8723], ["F", "4a", 0.1459, 0.0149, 0.6926], ["F", "4a", 0.3274, 0.4807, 0.3039], ["F", "4a", 0.3883, 0.2027, 0.6329], ["F", "4a", 0.3586, 0.1935, 0.9544]], "relaxed_in": "r²SCAN", "starting_structure": "a calculated one from the Alexandria database"}, "values": {"r²SCAN_gap_without_the_coupling_eV": 6.01, "r²SCAN_gap_with_the_coupling_eV": 5.99, "valence_top_at": "Γ", "conduction_bottom_at": "near k = (0.5, 0.46, −0.52)", "valence_spin_splitting_meV": 0, "valence_spin_splitting_coefficient_α_eV_Å": "under 0.05", "conduction_spin_splitting_meV": 6, "conduction_spin_splitting_coefficient_α_eV_Å": 0.09}, "ground_state": {"method": "r²SCAN", "program": "dft", "energy_above_hull_meV_per_atom": 14, "magnetic_order": "none"}, "notes_on_the_results": {"notes": ["Without the coupling, neither edge is a threefold level that lies clear of the other bands, so no split-off energy is given.", "Spins at the valence edge: the band's two branches lie within 1 meV of each other. Near Γ they have no splitting that is linear in k, or one with a coefficient under 0.05 eV Å. The fit gives about 0.017, which is too small to be resolved here.", "Spins at the conduction edge: the band's two branches lie 6.0 meV apart. The edge lies 0.043 Å⁻¹ from the zone-boundary point k = (0.5, 0.5, −0.5), where time reversal makes them meet, and 1.7 meV lower than the band there. Near that point they part by 2αk, with a linear coefficient α of 0.09 eV Å along [1 1 3], under 0.05 roughly along [1 3 −1], and next to nothing at right angles to both. The spins mix Rashba's pattern with Dresselhaus's. Their component along any one axis makes up at most 81% of their squared length, with each direction of k weighted by its splitting squared. Rashba's pattern makes up 33% of the spins' squared length, with the same weights.", "The remaining notes are on the crystal's structure and ground state.", "The crystal's relaxation moved far from the starting structure."]}, "run_times": {"this_property": ["r²SCAN+SOC single point with band energies (14 atoms, 48 k-points, with a search for the band edges over many further k-points): 24 s on 16 vCPUs (AMD EPYC)."]}}